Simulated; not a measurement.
{"formula": "SrRhBi2", "space_group": "P4/nmm", "property": "electric field gradients and quadrupole couplings", "method": {"name": "r²SCAN+rVV10", "program": "dft", "known_error": "In our tests on 74 crystals, none a known magnet or with a U, 83 quadrupole couplings lay typically 10% from the measured ones, but small ones can be far off, and in four salts with nearly degenerate d orbitals Fe's Mössbauer splittings were mostly 1.6 to 3 times too large."}, "notes": ["The gradients are for atoms at rest. Vzz is the tensor's principal value of largest size. A coupling is the size of eQVzz/h, for the isotope's tabulated quadrupole moment Q (Stone, IAEA, INDC(NDS)-0833, 2021, and for Bi arXiv:2503.19488). A site's number counts its element's sites in the structure's order. The gradients are calculated with harder PAW data than usual, which can change the gradients at elements other than Bi by about a tenth.", "Spin–orbit coupling is left out, which can move the gradients at and beside Bi. In our tests it moved some heavy elements' by next to nothing, and Bi's in Bi₂Se₃ by over half.", "The gradients are those of the magnetic state, whose order, uneven filling of the orbitals or slight distortion can give a site a gradient or an asymmetry that the structure's symmetry forbids. Where it makes a site's atoms differ, the largest is given. An NQR line leaves out the hyperfine field of that order, which would split it.", "The remaining notes are on the crystal's structure and ground state.", "The magnetic orders were compared without spin–orbit coupling, which is strong on Rh, and can change which is lowest."], "caution": "Some of these results are doubtful; see the notes after them.", "values": {"sites": {"Sr": {"Vzz_1e21_V_per_m2": -2.81, "asymmetry": 0.0, "isotope": "87Sr", "quadrupole_coupling_size_MHz": 20.7, "highest_NQR_line_MHz": 3.46}, "Rh": {"Vzz_1e21_V_per_m2": -0.83, "asymmetry": 0.0}, "Bi1": {"Vzz_1e21_V_per_m2": -93.4, "asymmetry": 0.0, "Vzz_axis": "along c", "isotope": "209Bi", "quadrupole_coupling_size_MHz": 953, "highest_NQR_line_MHz": 159}, "Bi2": {"Vzz_1e21_V_per_m2": 8.19, "asymmetry": 0.0, "Vzz_axis": "along c", "isotope": "209Bi", "quadrupole_coupling_size_MHz": 83.6, "highest_NQR_line_MHz": 13.9}}}, "structure": {"origin_choice": 2, "cell": {"a": 4.582, "c": 10.523}, "sites": [["Sr", "2c", 0.25, 0.25, 0.2465], ["Rh", "2a", 0.75, 0.25, 0], ["Bi", "2b", 0.75, 0.25, 0.5], ["Bi", "2c", 0.25, 0.25, 0.8627]], "relaxed_in": "r²SCAN+rVV10", "starting_structure": "a calculated one from the Alexandria database"}, "ground_state": {"method": "r²SCAN+rVV10", "program": "dft", "energy_above_hull_meV_per_atom": 33, "magnetic_order": "ferromagnetic", "kind_of_order_is_decided_in_this_method": false}, "notes_on_the_results": {"notes": ["By Löwdin's projections, Bi1's p orbital along the axis of Vzz holds 1.42 electrons, and the two across it 0.97 each on average; Bi2's p orbital along the axis of Vzz holds 1.08 electrons, and the two across it 1.13 each on average. These counts move charge from anions to cations, so they compare only between sites with like neighbours, and to about 0.03 electron. In our tests such counts followed large changes of a gradient, but not always those of about 10%.", "At Sr and Rh, a coarser mesh of k-points may change the gradient by up to a quarter, or by 0.04 × 10²¹ V/m² where it is small.", "The remaining notes are on the crystal's structure and ground state.", "The magnetic order is undecided, since the lowest states are too close to rank with confidence. DFT often gives a metal weak moments that the real one lacks, so this one's may not be real."]}, "run_times": {"this_property": ["r²SCAN+rVV10 single point with electric field gradients, 2 runs (8 atoms, spin-polarised, 800 eV cutoff): 69 s (800 k-points) and 2.2 min (1,800 k-points) on 16 vCPUs (AMD EPYC).", "r²SCAN+rVV10 single point (8 atoms, 512 k-points, spin-polarised): 25 s on 16 vCPUs (AMD EPYC).", "Together these used 60 vCPU-minutes."]}}